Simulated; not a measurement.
{"formula": "ZnIn2Te4", "space_group": "I-4", "property": "relaxed structure and ground state", "method": {"name": "PBEsol", "program": "VASP 6.6.1", "in_general": "The crystal is relaxed with density functional theory in VASP, a plane-wave PAW code, using PBEsol, a GGA functional, with spin. DFT starts from a learned potential's guess (PET-MAD or PET-OMat) where that lies near the starting structure, and from the starting structure too where the guess goes far. A few collinear magnetic orders are tried wherever a moment survives, and the relaxation keeps the starting symmetry unless such an order lowers it. All this is at 0 K, for perfectly ordered crystals, without zero-point energy, spin–orbit coupling, a Hubbard U or long-range dispersion forces. VASP gives the energies, forces and stresses, and our own optimiser moves the atoms and the cell, with the stress corrected for the finite cutoff.", "caveats": ["Spin–orbit coupling, which is left out, may narrow this gap. In our tests on 257 tellurides, pooled over methods from PBE and r²SCAN to hybrids and G₀W₀, it took 0.2 eV off the gap in the median, and up to 0.6."]}, "values": {"volume_Å3_per_atom": 32.81, "density_g_per_cm3": 5.82, "formation_energy_eV_per_atom": -0.32, "band_gap_eV": 0.85, "least_direct_gap_eV": 0.85, "magnetic_order": "none"}, "structure": {"cell": {"a": 6.109, "c": 12.31}, "sites": [["Zn", "2a", 0, 0, 0], ["In", "2b", 0, 0, 0.5], ["In", "2c", 0, 0.5, 0.25], ["Te", "8g", 0.2085, 0.2685, 0.8663]], "relaxed_in": "PBEsol", "starting_structure": "a calculated one from the Materials Project", "before_relaxation": {"space_group": "I-4", "cell": {"a": 6.209, "c": 12.495}, "sites": [["Zn", "2a", 0, 0, 0], ["In", "2b", 0, 0, 0.5], ["In", "2c", 0, 0.5, 0.25], ["Te", "8g", 0.2169, 0.2617, 0.8691]]}}, "notes_on_the_results": {"notes": ["Relaxed ZnIn₂Te₄: space group I-4, 7 atoms in the primitive cell, 32.81 Å³ per atom, 5.82 g/cm³", "Neighbours: Zn has 4 Te at 2.65 Å [ZnTe₄ tetrahedron, angles 103 to 113°]. In1 has 4 Te at 2.81 Å [InTe₄ tetrahedron]. In2 has 4 Te at 2.81 Å [InTe₄ tetrahedron, angles 105 to 119°]. Te has 1 Zn at 2.65 Å and 2 In at 2.81 Å.", "Formation energy: −0.320 eV per atom, from hcp Zn (space group P6_3/mmc), tetragonal In (space group I4/mmm) and trigonal Te (space group P3_121).", "Magnetism: no moments survive from a start with parallel spins.", "Band gap (PBEsol): 0.85 eV, direct, at Γ. Spin–orbit coupling, which is left out, may narrow this gap. In our tests on 257 tellurides, pooled over methods from PBE and r²SCAN to hybrids and G₀W₀, it took 0.2 eV off the gap in the median, and up to 0.6."]}, "run_times": {"this_calculation": ["VASP, PBEsol single point, 3 runs (7 atoms): from 23 s (3×3×3 k-mesh, spin-polarised, light settings) to 29 s (128 k-points) on 16 vCPUs, summing to 77 s.", "The learned potential PET-OMat, finite-difference Hessian to precondition DFT's relaxation (7 atoms): 7 s on 4 vCPUs (Intel Xeon).", "VASP, PBEsol relaxation (7 atoms, 4×4×4 k-mesh, 4 steps): 1.9 min on 16 vCPUs (AMD EPYC).", "VASP, PBEsol single point with band energies (7 atoms, 5×5×5 k-mesh, bands at 100 k-points): 2.0 min on 16 vCPUs (Intel Xeon).", "Together these used 83 vCPU-minutes."]}}